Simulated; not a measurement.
{"formula": "C10H6Br4Cl2HgN2", "space_group": "P-4b2", "property": "electric field gradients and quadrupole couplings", "method": {"name": "r²SCAN+rVV10", "program": "dft", "known_error": "These runs use's own PAW data, which differ from the ground state's."}, "notes": ["The gradients are for atoms at rest. Vzz is the tensor's principal value of largest size. A coupling is the size of eQVzz/h, for the isotope's tabulated quadrupole moment Q (Stone, IAEA, INDC(NDS)-0833, 2021). A site's number counts its element's sites in the structure's order.", "Spin–orbit coupling is left out, which can move the gradients at and beside Hg. In our tests it moved some heavy elements' by next to nothing, and Bi's in Bi₂Se₃ by over half.", "We haven't compared a gradient at Hg with measurement, so the known error doesn't cover it.", "Our tests had no ²H, and no ¹⁴N in a molecule. Where water or a CH₃, NH₃ or NH₄ group turns, a measured coupling is an average, and can be far smaller.", "The remaining notes are on the crystal's structure and ground state.", "The gap in r²SCAN+rVV10 is typically 20 to 30% too narrow, by our tests."], "caution": "Some of these results are doubtful; see the notes after them.", "values": {"sites": {"Hg": {"Vzz_1e21_V_per_m2": -12.6, "asymmetry": 0.22, "Vzz_axis": "at right angles to c (towards a neighbouring N)", "isotope": "201Hg", "quadrupole_coupling_size_MHz": 118, "highest_NQR_line_MHz": 59.4}, "C1": {"Vzz_1e21_V_per_m2": 3.62, "asymmetry": 0.36}, "C2": {"Vzz_1e21_V_per_m2": 2.85, "asymmetry": 0.88}, "C3": {"Vzz_1e21_V_per_m2": -3.36, "asymmetry": 0.36}, "N": {"Vzz_1e21_V_per_m2": -6.48, "asymmetry": 0.25, "isotope": "14N", "quadrupole_coupling_size_MHz": 3.2, "highest_NQR_line_MHz": 2.6}, "H1": {"Vzz_1e21_V_per_m2": 2.63, "asymmetry": 0.07, "isotope": "2H", "quadrupole_coupling_size_MHz": 0.182, "highest_NQR_line_MHz": 0.14}, "H2": {"Vzz_1e21_V_per_m2": 2.61, "asymmetry": 0.09, "isotope": "2H", "quadrupole_coupling_size_MHz": 0.18, "highest_NQR_line_MHz": 0.139}, "Br": {"Vzz_1e21_V_per_m2": 77.6, "asymmetry": 0.07, "isotope": "79Br", "quadrupole_coupling_size_MHz": 579, "highest_NQR_line_MHz": 290}, "Cl": {"Vzz_1e21_V_per_m2": -8.45, "asymmetry": 0.35, "isotope": "35Cl", "quadrupole_coupling_size_MHz": 16.7, "highest_NQR_line_MHz": 8.51}}}, "structure": {"cell": {"a": 13.995, "c": 3.854}, "sites": [["Hg", "2c", 0, 0.5, 0], ["C", "4g", 0.2399, 0.7399, 0], ["C", "8i", 0.0996, 0.2927, 0.1192], ["C", "8i", 0.1686, 0.2216, 0.1219], ["N", "4g", 0.3798, 0.8798, 0], ["H", "4g", 0.1852, 0.6852, 0], ["H", "8i", 0.0277, 0.281, 0.2148], ["Br", "8i", 0.099, 0.8635, 0.7072], ["Cl", "4h", 0.0947, 0.5947, 0.5]], "relaxed_in": "r²SCAN+rVV10", "starting_structure": "a measured one from the Crystallography Open Database"}, "ground_state": {"method": "r²SCAN+rVV10", "program": "dft", "energy_above_hull_meV_per_atom": 278, "magnetic_order": "none"}, "notes_on_the_results": {"notes": ["Where the asymmetry is near 1, Vzz's sign and axis say little."]}, "run_times": {"this_property": ["r²SCAN+rVV10 single point with electric field gradients (50 atoms, 48 k-points): 2.1 min on 4 vCPUs (Intel Xeon)."]}}